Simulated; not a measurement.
{"formula": "Ta2W2O11", "space_group": "R-3m", "property": "vacancy", "of": {"defect": "Ta vacancy", "charge": 0}, "method": {"name": "r²SCAN+rVV10 supercell, relaxed in a fixed cell", "program": "dft", "known_error": "In 25 pure metals the vacancy's energy was 0.3 eV from the measured one on average and up to 1.1 eV off, and five vacancies other than O's in compounds with a gap were 0.2 to 1.1 eV too low; no alloy or metallic compound was checked, and of magnetic compounds only two oxides, whose O vacancies were 0.3 and 0.9 eV too high."}, "notes": ["Only the neutral defect was calculated, though in a crystal with a gap a charged one may cost less.", "The values leave out spin–orbit coupling.", "The remaining notes are on the crystal's structure and ground state.", "In a wide-gap oxide of Ti, V, Nb, Ta, Mo or W, the gap in r²SCAN+rVV10 is typically 0 to 15% below the measured edge of absorption, by our tests.", "With spin–orbit coupling a gap in r²SCAN+rVV10 is usually too narrow, so it needn't be nearer the real one than the gap without."], "values": {"formation_energy_with_its_atom_put_in_its_element_eV": null, "element_as": null, "change_of_net_moment_muB": null}, "structure": {"cell": {"a": 5.644, "c": 24.981}, "sites": [["Ta", "6c", 0, 0, 0.1271], ["W", "6c", 0, 0, 0.3843], ["O", "6c", 0, 0, 0.3153], ["O", "9d", 0.5, 0, 0.5], ["O", "18h", 0.1611, 0.8389, 0.0754]], "relaxed_in": "r²SCAN+rVV10", "starting_structure": "a calculated one from the Open Quantum Materials Database"}, "ground_state": {"method": "r²SCAN+rVV10", "program": "dft", "energy_above_hull_meV_per_atom": 58, "magnetic_order": "none"}, "notes_on_the_results": {"notes": ["Its energy isn't settled. Of the 22 atoms over 5.1 Å away, it moves 2 by more than the 0.5 Å that is allowed. The largest such move is O's 1.03 Å, so the supercell may be too small for it, or the crystal unstable. With the atom put back, the supercell doesn't return to the crystal's state, but stays 7.94 eV above it. It changes the moments of atoms over 5.1 Å away by up to 0.7 μB, so either its own holes or electrons have settled far from it, or the whole supercell has turned magnetic. In a supercell of 60 atoms that repeats every 10.6 Å, the calculation gave 14.25 eV for the vacancy, against bcc Ta (space group Im-3m). Relaxed again without the vacancy, the supercell stays 7.94 eV above the undistorted crystal, so the vacancy is set against the undistorted one, with only 0.05 eV taken off for that. The cell's net moment changed by 1.00 μB. A lone vacancy's energy in this crystal may be very different, so nothing here counts as a value. A learned potential (PET-OMat) finds the crystal itself ready to distort, which may be its own error, so DFT started from the undistorted crystal. There was no general search for other minima, and one may be lower. Eight further starting structures for DFT had a new bond or two between the vacancy's anions, or one anion moved into the empty site. One of the first kind gave the lowest form."]}, "run_times": {"this_property": ["The learned potential PET-OMat, relaxations of a supercell with a vacancy (59 atoms, 1 defect position): 2.5 min on 16 vCPUs (AMD EPYC).", "r²SCAN+rVV10 relaxation in a fixed cell, 19 runs (9 k-points): from 23 s (59 atoms, 7 steps) to 2.6 min (59 atoms, spin-polarised, 26 steps) on 16 vCPUs (AMD EPYC), summing to 29 min.", "r²SCAN+rVV10 single point, 20 runs: from 19 s (59 atoms, 9 k-points, spin-polarised) to 58 s (59 atoms, 3×3×3 k-mesh, spin-polarised) on 16 vCPUs (AMD EPYC), summing to 9.2 min.", "r²SCAN+rVV10 single point (15 atoms, 108 k-points): 9 s on 4 vCPUs (AMD EPYC).", "Together these used 11 vCPU-hours.", "Its runs, timed or not, include those on the perfect crystal, but not any shared ones behind its element's energy."]}}